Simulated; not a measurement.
{"formula": "Cr2UO6", "space_group": "P-31m", "property": "relaxed structure and formation energy", "method": {"name": "r²SCAN+U (U = 1 eV on Cr and 1 eV on uranium)", "program": "dft", "known_error": "On oxides and halides of Ce and uranium in our tests, it missed measured formation enthalpies by 0.04 eV per atom on average."}, "notes": ["A learned potential took the relaxation's first steps, and DFT finished it. No distortion of lower symmetry was looked for, except any that an order of spins or orbitals brings, so the crystal may be unstable against one.", "The values with spin–orbit coupling rest on a further run, with no atom moved and the spins started along c. All the others leave it out.", "The hull is built from a list of measured and predicted phases of these elements, in the same method. Most of those were relaxed by a learned potential and then loosely by DFT, which in a few left the potential's cell as it was.", "The energies of the metals with a U, and of O₂, F₂ and Cl₂, each have a shift that is fitted to measured formation enthalpies.", "The measured crystal that matches it was made under high pressure, and may be only metastable at normal pressure.", "The formation energy is relative to Cr's fitted energy, uranium's fitted energy and O₂'s fitted energy.", "Our list of phases has no other structure of this formula, so none was compared.", "Uranium has no stable isotope, so this crystal is radioactive.", "Its gap is called direct or indirect in the zone of the magnetic cell, which is twice as large as the crystal's primitive cell and folds its bands.", "The formation energy isn't corrected for spin–orbit coupling.", "In our tests on oxides, the gap in r²SCAN with a U missed measured ones by 0.5 eV on average, and was about as often too wide as too narrow.", "With spin–orbit coupling a gap in r²SCAN+U is usually too narrow, so it needn't be nearer the real one than the gap without.", "r²SCAN+U can choose the wrong magnetic order, or give one to a crystal that really has none."], "structure": {"cell": {"a": 4.991, "c": 4.651}, "sites": [["Cr", "2c", "1/3", "2/3", 0], ["U", "1b", 0, 0, 0.5], ["O", "6k", 0.3405, 0, 0.2343]], "relaxed_in": "r²SCAN+U (U = 1 eV on Cr and 1 eV on uranium)", "before_relaxation": {"source": "a measured one from the Crystallography Open Database", "space_group": "P-31m", "cell": {"a": 4.99, "c": 4.622}, "sites": [["Cr", "2c", "1/3", "2/3", 0], ["U", "1b", 0, 0, 0.5], ["O", "6k", 0.3405, 0, 0.2353]]}}, "values": {"formation_energy_eV_per_atom": -2.734, "energy_above_hull_meV_per_atom": 0, "band_gap_eV": 1.46, "gap_is_direct": true, "least_direct_gap_eV": 1.46, "density_g_per_cm3": 7.25, "volume_Å3_per_atom": 11.15, "magnetic_order": "antiferromagnetic", "kind_of_order_is_decided_in_this_method": true, "net_moment_μB_per_formula_unit": 0.0, "band_gap_with_spin_orbit_eV": 1.26, "dimensions_of_bonding": 3, "is_polar": false, "nearest_neighbours_Å": {"Cr–O": 1.97, "U–O": 2.1}, "neighbours": {"Cr": "6 O at 1.97 Å [CrO₆ octahedron, angles 86 to 92°]", "U": "6 O at 2.10 Å [UO₆ octahedron]", "O": "2 Cr at 1.97 Å and 1 U at 2.10 Å"}, "shortest_distances_of_other_pairs_Å": {"Cr–Cr": 2.88, "Cr–U": 3.7}, "lowest_mixture_of_other_formulas": [{"formula": "CrUO4", "space_group": "Pbcn", "share_of_atoms": 0.667, "formation_energy_eV_per_atom": -3.049, "structure_is_from": "the Materials Project"}, {"formula": "CrO2", "space_group": "P4_2/mnm", "share_of_atoms": 0.333, "formation_energy_eV_per_atom": -2.077, "structure_is_from": "the Materials Project"}], "energy_above_that_mixture_meV_per_atom": -9}, "measured": ["Measured at an unlisted temperature: a = 4.990 Å and c = 4.622 Å (Collomb et al., Journal of Solid State Chemistry, 1976; COD 1008003). That crystal was made under high pressure. The relaxed volume is 0.7% larger. In the measured cell, the relaxed fractional coordinates put every atom within 0.01 Å of its measured place.", "Measured on Cr2UO6 (phase not stated): density 7.31 g/cm³ (calculated from X-ray cell, powder X-ray diffraction).", "Measured: volume 11.07 Å³/atom (diffraction)."], "notes_on_the_results": {"notes": ["Through its 6 O, Cr shares edges with 3 Cr, and corners with 6 U. Through its 6 O, U shares corners with 12 Cr.", "The relaxed crystal is itself among the listed phases, one from the Materials Project, and the Materials Project or the COD lists a sample in its space group.", "Occupations of the d and f shells' natural orbitals, out of 1 for each spin, with U = 1 eV on Cr and 1 eV on uranium: Cr, majority 0.97 × 3, 0.31 × 2 and minority 0.25 × 2, 0.10 × 2, 0.09; U, 0.28 × 2, 0.26, 0.15 × 2, 0.09, 0.01 in both spins."]}, "run_times": {"relaxation_and_ground_state": ["r²SCAN+U single point, 8 runs: from 8 s (9 atoms, 252 k-points, light settings) to 24 s (9 atoms, 8×8×8 k-mesh, spin-polarised) on 4 vCPUs (AMD EPYC), summing to 2.0 min.", "r²SCAN+U single point, 5 runs (18 atoms, spin-polarised): from 7 s (144 k-points, light settings) to 20 s (126 k-points, light settings) on 16 vCPUs, summing to 56 s.", "r²SCAN+U relaxation (9 atoms, 96 k-points, spin-polarised, 5 steps): 36 s on 4 vCPUs (AMD EPYC).", "r²SCAN+U relaxation, 2 runs (spin-polarised): 10 s (9 atoms, 252 k-points, 2 steps) and 22 s (18 atoms, 48 k-points, 5 steps) on 16 vCPUs (AMD EPYC).", "r²SCAN+U single point with band energies, 2 runs (18 atoms, 256 k-points, spin-polarised): 11 s (bands at 17 k-points) and 16 s (bands at 55 k-points) on 16 vCPUs (AMD EPYC).", "r²SCAN+U single point with band energies (18 atoms, 48 k-points, bands at 10 k-points, spin-polarised): 18 s on 4 vCPUs (AMD EPYC).", "r²SCAN+U+SOC single point with band energies, 2 runs (18 atoms, 48 k-points): 48 s (bands at 10 k-points) and 3.1 min (with a search for the band edges over many further k-points) on 16 vCPUs (AMD EPYC).", "Together these used 1.7 vCPU-hours."]}}